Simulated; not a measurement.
{"formula": "RbTlBeBr4", "space_group": "P2_1/m", "property": "refractive index and optical absorption", "method": {"name": "r²SCAN+rVV10 by independent particles, moved to HSE06's gap, without excitons, local fields, phonons or spin–orbit coupling", "program": "dft", "known_error": "In our tests on 54 crystals with direct gaps over 1.2 eV, it missed the refractive index measured below the gap by 3% on average, while Abbe numbers were about a quarter too high, and absorption near the edge was often only half the measured."}, "notes": ["If p, d or f levels of Tl form a band edge, spin–orbit coupling mixes them, which can shrink the spread between polarisations.", "The onsets share the error of HSE06's gap. In our tests on ten halides of Tl or Pb, HSE06 without spin–orbit coupling missed the measured gap by 0.3 eV on average, either way.", "In our tests on five halides of Tl or Pb, HSE06's gap with the coupling was 0.4 to 1.0 eV narrower than the measured one.", "Coordinates of k are in the reciprocal axes of the conventional cell.", "The remaining notes are on the crystal's structure and ground state.", "Without spin–orbit coupling, the gap in r²SCAN+rVV10 of a halide of Tl or Pb is typically about 10% too narrow.", "With spin–orbit coupling a gap in r²SCAN+rVV10 is usually too narrow, so it needn't be nearer the real one than the gap without."], "caution": "Some of these results are doubtful; see the notes after them.", "structure": {"cell": {"a": 6.867, "b": 7.113, "c": 9.366, "beta": 109.07}, "sites": [["Rb", "2e", 0.2026, 0.25, 0.0316], ["Tl", "2e", 0.3102, 0.25, 0.589], ["Be", "2e", 0.8202, 0.25, 0.2295], ["Br", "2e", 0.598, 0.25, 0.3511], ["Br", "2e", 0.6707, 0.25, 0.9802], ["Br", "4f", 0.0215, 0.0042, 0.293]], "relaxed_in": "r²SCAN+rVV10", "starting_structure": "a calculated one from the Alexandria database"}, "values": {"refractive_index_at_long_wavelengths": 1.87, "electronic_permittivity": 3.5, "refractive_index_at_589_nm": 1.92, "refractive_index_at_589_nm_by_polarisation": {"perpendicular to the bc plane": 1.9, "along b": 1.92, "along c": 1.93}, "birefringence_at_long_wavelengths": 0.021, "birefringence_at_589_nm": 0.024, "abbe_number": 28, "onset_of_direct_absorption_at_1_per_μm_eV": 5.26, "onset_above_band_gap_eV": 0.16, "onset_of_direct_absorption_at_10_per_μm_eV": 5.38, "direct_absorption_at_589_nm_per_μm": 0, "efficiency_of_an_ideal_solar_cell_0.5_μm_thick_by_direct_absorption_percent": 0.0}, "ground_state": {"method": "r²SCAN+rVV10", "program": "dft", "energy_above_hull_meV_per_atom": 7, "magnetic_order": "none"}, "notes_on_the_results": {"notes": ["Every transition is moved up by 0.61 eV, which makes the least direct gap 5.24 eV, as in HSE06. The band gap in HSE06 is 5.10 eV, and without phonons nothing is absorbed between the two.", "The transition across r²SCAN+rVV10's least direct gap, at the zone-boundary point k = (0, 0, 0.5), is allowed: its Kane energy 2|p|²/m is 1.26 eV, as a mean over polarisations. Another strong transition lies only 0.13 eV higher, and isn't counted.", "Some polarisation reaches 1 per μm at 5.24 eV, and at 5.39 eV all of them do, a spread of 0.15 eV. The first polarisation lies along b and the last nearly perpendicular to the bc plane, 90° apart.", "Up to 12 eV, the mean ε₂, smoothed by 0.1 eV, has peaks of 5.5 at 6.3 eV and 4.8 at 9.5 eV.", "Spin–orbit coupling, which is left out, narrows the least direct gap by 0.46 eV, and may move the onsets by as much."]}, "run_times": {"this_property": ["HSE06 single point with band energies (14 atoms, 18 k-points, bands at 10 k-points): 10 s on 16 vCPUs (AMD EPYC).", "r²SCAN+rVV10 single point with independent-particle optics (14 atoms, 48 k-points, 24-point k-mesh for the optics, 128 bands, k·p interpolation between the k-points): 2.5 min on 4 vCPUs (Intel Xeon).", "r²SCAN+rVV10 single point with independent-particle optics (14 atoms, 48 k-points, 1 k-point for the optics, 42 empty bands): 59 s on 4 vCPUs (Intel Xeon).", "Together these used 17 vCPU-minutes."]}}